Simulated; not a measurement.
{"material": "amorphous Zr₆₂B₃₈", "nominal_atomic_percent": {"B": 38.0, "Zr": 62.0}, "how_its_cells_were_made": "The learned potential PET-MAD-S 1.6 cooled 6 melts of about 100 atoms (starting temperature 3700 to 4000 K) at 100 to 110 K/ps, with its pressure corrected to DFT's, to 45% of their starting temperature, and then to 300 K in a few ps. VASP, in r²SCAN at one k-point, without spin, then relaxed each glass's atoms and volume at 0 K. So fast a quench leaves more disorder than a real glass has, and the composition may really crystallise or unmix.", "cells": 6, "density": {"method": "The volume that VASP's r²SCAN gave after the learned potential's quench.", "known_error": "Against 31 measured amorphous metals it was 3% high on average, and its root-mean-square error in a change was 9%.", "g_per_cm3": 6.08}, "resistivity": {"method": "Calculated by the Kubo–Greenwood formula, in r²SCAN without spin, by our plane-wave PAW DFT code, at 500 eV on a shifted 3×3×3 mesh. The formula's delta function is broadened to a half-width of 0.1 eV at 1/e of its height. The cells' conductivities are averaged over the axes and then over the cells. The structure is VASP's relaxed one, with no thermal motion, so the temperature enters only by the Fermi function. Spin–orbit coupling, localisation beyond the cell, and a real sample's impurities, voids and surfaces are left out.", "known_error": "It narrowly missed our bar on 93 measured amorphous metals with under 40% of Mn, Fe and Co. It was about 10% low on average, and the root-mean-square error of the logarithm was 26% (32% among films), against 53% for one constant. By a split made afterwards, the 71 that are based on transition metals give 21% against 28%, with 83% of clearly different pairs in the right order, where our bar is 85%. All ten that measure over 300 µΩ cm came out at 0.4 to 0.7 of that. Only one of the 93 held nitrogen, and none was a boride or phosphide of an early transition metal.", "numerical_tests": "In tests on other cells, a 4×4×4 mesh moved seven resistivities by −2 to +7%. In PBEsol, 200 atoms moved three glasses' by about 1%, and raised a better conductor's by 19%. Our own sum on VASP's matrix elements agreed within 3% in three cells, in r²SCAN and PBEsol.", "cautions": ["Some of these results are doubtful; see the notes after them."], "at_300_k_microohm_cm": 207.0, "its_standard_error_over_the_cells": 2.0, "by_cell_microohm_cm": {"1": 205.0, "2": 214.0, "3": 197.0, "4": 210.0, "5": 206.0, "6": 210.0}, "at_other_broadenings_microohm_cm": {"0.05 eV": 217.0, "0.2 eV": 201.0, "0.4 eV": 191.0}, "notes_on_the_results": {"cautions": ["In cells 2, 3, 4, 5 and 6, the program found no broadening at which the conductivity is level at 300 K.", "The ten checked alloys that were calculated at over 200 µΩ cm came out at 0.5 to 1.4 of their measured values, and mostly too low."]}}, "thermal_conductivity": {"method": "The electrons' part is from the same Kubo–Greenwood sums, in r²SCAN without spin, by our plane-wave PAW DFT code. The vibrations' part is by the harmonic theory of Allen and Feldman, in r²SCAN without spin, by our plane-wave PAW DFT code. That relaxed the atoms of cells 1 and 2 again, and found the force constants by perturbation theory, at 500 eV and Γ with the levels smeared by 0.2 eV. They were interpolated to 4×4×4 wavevectors, and the theory's delta function was given a standard deviation of 0.64 meV. The structure is frozen at every temperature. Anharmonicity and the long free paths of sound waves are left out.", "known_error": "It failed our check on 17 totals from laboratories, with a root-mean-square error of the logarithm of 44%, against 42% for a guess from one resistivity for all. Without one paper's three Fe–Sn films, whose values are indirect, those are 27 and 39%. By a split made afterwards, the seven non-magnetic ones, all bulk glasses of Zr or Pd, give 9 and 15%, but are too few to judge by. The electrons' part has the resistivity's error. In five non-magnetic glasses the vibrations' part was 0.4 to 0.8 of what the measured total leaves after the Wiedemann–Franz law. Only room temperature was compared.", "cautions": ["Some of these results are doubtful; see the notes after them."], "total_at_300_k_w_per_m_k": 4.14, "electrons_part_at_300_k_w_per_m_k": 3.59, "their_lorenz_number_v2_per_k2": 2.48e-08, "vibrations_part_at_300_k_w_per_m_k": 0.55, "total_by_temperature_w_per_m_k": {"100 K": 1.61, "150 K": 2.27, "200 K": 2.9, "250 K": 3.52, "300 K": 4.14, "400 K": 5.39, "500 K": 6.64, "600 K": 7.92}, "notes_on_the_results": {"cautions": ["In cell 1, some interpolated modes away from Γ are imaginary, and are left out."]}}, "thermopower": {"method": "The same Kubo–Greenwood sums, in r²SCAN without spin, by our plane-wave PAW DFT code.", "known_error": "It isn't converged in the mesh or the broadening, and halving or doubling that flipped its sign in about a third of 270 alloys. In three papers' nine glasses, eight of them based on Ca or Ga, its sign was right, and its root-mean-square error was 4 µV/K, against 6 for guessing zero. It didn't follow their changes with composition.", "at_300_k_microvolt_per_k": -0.5, "its_standard_error_over_the_cells": 1.0, "at_other_broadenings_microvolt_per_k": {"0.05 eV": -1.3, "0.2 eV": 0.3}}, "density_of_states": {"method": "Our sums over the same levels, in r²SCAN without spin, by our plane-wave PAW DFT code, each broadened by exp(−x²/s²) with s = 0.15 eV, and counting both spins.", "known_error": "It wasn't checked against measurements. A measured Sommerfeld coefficient is larger than the bare one, by the electrons' coupling to vibrations and spins.", "at_the_fermi_level_per_ev_and_atom": 0.65, "bare_sommerfeld_coefficient_mj_per_k2_and_mole_of_atoms": 1.5, "by_depth_below_the_fermi_level_per_ev_and_atom": {"0.5 eV": 0.79, "1 eV": 0.84, "1.5 eV": 0.82, "2 eV": 0.77, "2.5 eV": 0.64, "3 eV": 0.53, "3.5 eV": 0.43, "4 eV": 0.34, "4.5 eV": 0.23, "5 eV": 0.2, "5.5 eV": 0.19, "6 eV": 0.07, "6.5 eV": 0.13, "7 eV": 0.15, "7.5 eV": 0.13, "8 eV": 0.05}}, "thermodynamics": {"method": "Our harmonic sums over the modes of cells 1 and 2, in r²SCAN without spin, by our plane-wave PAW DFT code, at constant volume and with no part for electrons or spins.", "known_error": "They weren't checked against measurements. They leave out anharmonicity, expansion, the glass transition and the configurational entropy.", "heat_capacity_j_per_g_k": {"100 K": 0.187, "150 K": 0.25, "200 K": 0.292, "250 K": 0.321, "300 K": 0.341, "400 K": 0.366, "500 K": 0.38, "600 K": 0.389}, "vibrational_entropy_at_300_k_j_per_k_and_mole_of_atoms": 26.0, "zero_point_energy_mev_per_atom": 52.9}, "run_times": ["r²SCAN ground state and Kubo–Greenwood sums in our DFT code, 6 runs (100 atoms): 147 to 185 s each on 16 vCPUs (AMD EPYC).", "r²SCAN relaxation, perturbation theory and Allen–Feldman sums in our DFT code, 2 runs (100 atoms): 525 to 554 s each on 16 vCPUs (AMD EPYC)."]}